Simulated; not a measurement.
{"material": "Fddd TiGe₂(111) on I4/mmm TiAl₃(101)", "family": "joints between two conductors", "design": {"substrate": "TiAl3", "film": "TiGe2", "fit": 1}, "method": "One abrupt interface between two stoichiometric slabs in vacuum, at 0 K, with the film strained to the substrate. Indices are on the axes of each space group's standard setting. Each crystal was relaxed beforehand in r²SCAN+rVV10 in VASP. The learned potential PET-MAD ranked its faces and endings, and with D3 chose the arrangement, and but for magnetic metals and some other magnets set the film's thinning and inner displacements and each slab's far face, which DFT holds as they are. r²SCAN+rVV10 in our DFT code (PAW, 480 eV, dipole correction) relaxed up to 6 Å on each side of the interface, and the same atoms of each slab alone, for up to three pairs of endings. The values are those of the pair with the highest work of separation less the cost of its two cuts, which is the potential's less what the bare slabs gain in DFT.", "check_against_measurements": {"summary": "The works were compared with published values for 30 pairs. The 6 pairs of solid elements, whose values rest on estimated surface energies, were 0.27 J/m² off (root mean square), but the 24 of a metal on a carbide, nitride or boride, mostly measured as liquid drops and then raised by 28% (the median by which the solid metals' calculated surface energies exceed their liquids' measured surface tensions), were 1.3 J/m² too high on average, and their differences hardly beat predicting none (1.15 against 1.26 J/m²). The work functions of 41 faces, nearly all of elements, were 0.31 eV off, and 0.11 eV too low on average. Works between other compounds, and the distance, are unchecked. About a fifth of the library was added after this comparison: most of its magnets, ordered alloys and semimetals, every crystal of over 24 atoms, and those with Pr, Nd or a noble gas.", "properties": {"work of separation": {"bar": "missed, with an error in a change of 1.18 J/m², against a bar of 0.45 and 1.44 for predicting no change", "least_change_taken_as_resolved": "1.45 J/m²"}, "contact potential": {"bar": "missed, with an error in a change of 0.41 eV, against a bar of 0.30 and 0.82 for predicting no change", "least_change_taken_as_resolved": "0.45 eV"}}}, "warnings": ["Nothing tests how far the two crystals would react in time, or whether this interface could be grown. Other faces, endings or oxygen contents can give very different values."], "caution": "Some of these results are doubtful; see the notes after them.", "substrate": {"formula": "TiAl3", "space_group": "I4/mmm", "lattice_lengths_A": [3.816, 3.816, 8.548], "face": "(101)", "cells_in_the_ending": 1, "outer_planes_before_relaxing": "Al, Ti at 0.9 Å, Al at 1.7 Å, Al at 2.6 Å", "on_the_relaxed_bare_face": "each element's outermost atom lies at a depth of 0.0 Å for Al and 0.8 Å for Ti", "bare_work_function_eV": 4.47}, "film": {"formula": "TiGe2", "space_group": "Fddd", "lattice_lengths_A": [5.016, 8.589, 8.74], "face": "(111)", "cells_in_the_ending": 1, "outer_planes_before_relaxing": "Ge, Ge at 1.0 Å, Ti at 1.3 Å, Ti at 2.3 Å", "on_the_relaxed_bare_face": "each element's outermost atom lies at a depth of 0.0 Å for Ge and 1.1 Å for Ti", "note": "The lattice lengths are the unstrained crystal's, and the bare levels the strained film's.", "bare_work_function_eV": 4.43}, "fit": "3 cells of TiGe₂(111) on 4 of TiAl₃(101), with [2-1-1] along [010], in 71.4 Å² and 118 atoms; the film is strained by +1.9% and −3.7% in the plane and +0.8% along its normal", "values": {"work_of_separation_J_per_m2": 3.11, "shortest_distance_across_A": 2.45, "contact_potential_eV": -0.03}, "standard_errors": {}, "definitions": {"work_of_separation_J_per_m2": "The energy to part the interface into two relaxed slabs, with the film still strained.", "shortest_distance_across_A": "The shortest distance between an atom of the substrate and one of the film.", "contact_potential_eV": "The film's work function less the substrate's, on the bare faces that join."}, "search": ["the learned potential PET-MAD, with D3's dispersion, relaxed 32 placings of 2 pairs of endings, and has a work of separation of 3.21 J/m² for this one", "TiAl₃ ends, before relaxing and in one cell of its face, in Al, Ti at 0.9 Å, Al at 1.7 Å, Al at 2.6 Å", "TiGe₂ ends, before relaxing and in one cell of its face, in Ge, Ge at 1.0 Å, Ti at 1.3 Å, Ti at 2.3 Å"], "other_endings": ["in the same DFT with TiAl₃ ending in Al, Al at 0.9 Å, Ti at 1.7 Å, Al at 2.6 Å, which ranks 1.04 J/m² behind: contact potential +0.37 eV and work of separation 2.07 J/m², with a bare work function of 4.06 eV for TiAl₃ and Ge–Ti nearest across (its joined cell's furthest atom, of Ge, moved 2.05 Å; less sure, for a rearranged joined cell)"], "bonding": "shortest distance across 2.45 Å (Ge–Al, the film's atom first); contacts within 1.17 times their covalent radii and 0.7 Å of both atoms' shortest: Ge–Al 15.4 per nm² at 2.45–2.78 Å, Ge–Ti 14.0 per nm² at 2.57–2.93 Å, Ti–Al 7.0 per nm² at 2.78–3.27 Å", "structure": {"cell_A": [[7.631, 0.0, 0.0], [3.816, 9.361, 0.0], [0.0, 0.0, 38.4]], "symbols": "Al Al Ti Al Al Al Ti Al Al Al Ti Al Al Al Ti Al Al Al Ti Al Al Al Ti Al Al Al Ti Al Al Al Ti Al Al Al Ti Al Al Al Ti Al Al Al Ti Al Al Al Ti Al Al Al Ti Al Al Al Ti Al Al Al Ti Al Al Al Ti Al Ge Ge Ti Ti Ge Ge Ge Ge Ti Ti Ge Ge Ge Ge Ti Ti Ge Ge Ge Ge Ti Ti Ge Ge Ge Ge Ti Ti Ge Ge Ge Ge Ti Ti Ge Ge Ge Ge Ti Ti Ge Ge Ge Ge Ti Ti Ge Ge Ge Ge Ti Ti Ge Ge", "substrate_atoms": 64, "positions_from_the_learned_potential_A": [[1.9, 3.54, 6.77], [3.81, 1.86, 7.52], [1.91, 0.01, 8.35], [1.91, 2.73, 9.28], [3.81, 0.78, 10.12], [3.81, 3.52, 10.99], [1.91, 1.57, 11.85], [1.91, 4.3, 12.72], [3.82, 2.35, 13.59], [1.92, 0.4, 14.46], [1.91, 3.12, 15.31], [3.83, 1.19, 16.22], [3.82, 3.93, 17.04], [1.83, 1.93, 17.86], [7.61, 0.03, 18.86], [3.73, 2.65, 19.42], [3.81, 8.22, 6.77], [5.72, 6.54, 7.52], [3.81, 4.69, 8.35], [3.81, 7.41, 9.28], [5.72, 5.46, 10.12], [5.72, 8.2, 10.99], [3.82, 6.25, 11.85], [3.82, 8.98, 12.72], [5.72, 7.03, 13.59], [3.82, 5.08, 14.43], [3.81, 7.82, 15.29], [5.72, 5.85, 16.16], [5.71, 8.6, 17.08], [3.82, 6.62, 17.82], [9.52, 4.68, 18.85], [5.49, 7.46, 19.65], [5.72, 3.54, 6.77], [7.63, 1.86, 7.52], [5.72, 0.01, 8.35], [5.72, 2.73, 9.28], [7.63, 0.78, 10.12], [7.63, 3.52, 10.99], [5.72, 1.57, 11.85], [5.72, 4.3, 12.72], [7.63, 2.35, 13.59], [5.71, 0.4, 14.45], [5.72, 3.13, 15.32], [7.61, 1.16, 16.16], [7.65, 3.89, 17.06], [5.78, 1.94, 17.93], [7.66, 9.29, 18.94], [7.69, 2.7, 19.74], [7.63, 8.22, 6.77], [9.54, 6.54, 7.52], [7.63, 4.69, 8.35], [7.63, 7.41, 9.28], [9.54, 5.46, 10.12], [9.54, 8.2, 10.99], [7.63, 6.25, 11.85], [7.63, 8.98, 12.72], [9.54, 7.03, 13.59], [7.63, 5.08, 14.45], [7.64, 7.82, 15.34], [9.55, 5.85, 16.16], [9.56, 8.6, 17.08], [7.64, 6.64, 17.79], [5.79, 4.7, 18.78], [9.79, 7.41, 19.7], [4.83, 6.51, 31.63], [4.66, 9.06, 30.99], [6.95, 7.92, 30.55], [6.16, 4.72, 29.68], [4.68, 6.85, 29.16], [7.68, 6.76, 28.36], [6.21, 8.9, 28.0], [5.4, 5.71, 26.99], [3.92, 7.83, 26.7], [6.87, 7.79, 25.75], [1.58, 0.48, 25.29], [4.47, 6.81, 24.41], [6.79, 5.97, 23.84], [6.08, 8.71, 22.89], [8.49, 7.84, 22.57], [3.78, 7.85, 21.91], [3.91, 5.62, 20.5], [1.82, 0.58, 20.54], [4.83, 0.27, 31.63], [4.66, 2.82, 30.99], [6.95, 1.68, 30.55], [9.97, 7.84, 29.68], [4.68, 0.61, 29.16], [7.68, 0.52, 28.36], [6.21, 2.66, 28.0], [9.22, 8.83, 26.99], [3.92, 1.59, 26.7], [6.89, 1.53, 25.77], [5.41, 3.61, 25.41], [4.48, 0.47, 24.4], [10.66, 8.99, 24.0], [6.08, 2.45, 23.2], [0.84, 1.6, 22.77], [3.8, 1.52, 21.95], [5.87, 0.33, 20.92], [5.44, 3.46, 20.98], [8.65, 3.39, 31.63], [8.47, 5.94, 30.99], [3.14, 4.8, 30.55], [2.34, 1.6, 29.68], [8.49, 3.73, 29.16], [3.86, 3.64, 28.36], [2.39, 5.78, 28.0], [1.59, 2.59, 26.99], [7.74, 4.71, 26.7], [3.07, 4.71, 25.7], [9.15, 6.73, 25.34], [8.31, 3.68, 24.41], [3.01, 2.64, 24.14], [9.84, 5.72, 22.97], [4.52, 4.63, 23.06], [7.59, 4.49, 21.91], [2.22, 3.54, 21.32], [7.64, 6.4, 20.3]], "relaxed_positions_A": [[1.9, 3.54, 6.77], [3.81, 1.86, 7.52], [1.91, 0.01, 8.35], [1.91, 2.73, 9.28], [3.81, 0.78, 10.12], [3.81, 3.52, 10.99], [1.91, 1.57, 11.85], [1.91, 4.3, 12.72], [3.82, 2.35, 13.59], [1.91, 0.4, 14.47], [1.92, 3.13, 15.33], [3.84, 1.19, 16.24], [3.83, 3.94, 17.07], [1.84, 1.96, 17.88], [7.61, 0.05, 18.92], [3.72, 2.64, 19.47], [3.81, 8.22, 6.77], [5.72, 6.54, 7.52], [3.81, 4.69, 8.35], [3.81, 7.41, 9.28], [5.72, 5.46, 10.12], [5.72, 8.2, 10.99], [3.82, 6.25, 11.85], [3.82, 8.98, 12.72], [5.72, 7.03, 13.59], [3.81, 5.09, 14.45], [3.82, 7.82, 15.31], [5.73, 5.87, 16.18], [5.71, 8.61, 17.09], [3.82, 6.65, 17.84], [9.52, 4.71, 18.88], [5.5, 7.47, 19.67], [5.72, 3.54, 6.77], [7.63, 1.86, 7.52], [5.72, 0.01, 8.35], [5.72, 2.73, 9.28], [7.63, 0.78, 10.12], [7.63, 3.52, 10.99], [5.72, 1.57, 11.85], [5.72, 4.3, 12.72], [7.63, 2.35, 13.59], [5.71, 0.4, 14.46], [5.73, 3.14, 15.33], [7.62, 1.17, 16.18], [7.65, 3.92, 17.08], [5.79, 1.96, 17.95], [7.67, 9.31, 18.98], [7.71, 2.71, 19.78], [7.63, 8.22, 6.77], [9.54, 6.54, 7.52], [7.63, 4.69, 8.35], [7.63, 7.41, 9.28], [9.54, 5.46, 10.12], [9.54, 8.2, 10.99], [7.63, 6.25, 11.85], [7.63, 8.98, 12.72], [9.54, 7.03, 13.59], [7.63, 5.08, 14.46], [7.64, 7.83, 15.36], [9.56, 5.86, 16.18], [9.56, 8.62, 17.1], [7.66, 6.67, 17.84], [5.8, 4.73, 18.85], [9.78, 7.42, 19.73], [4.74, 6.55, 31.7], [4.57, 9.11, 31.06], [6.86, 7.96, 30.62], [6.06, 4.76, 29.76], [4.58, 6.89, 29.23], [7.59, 6.8, 28.43], [6.12, 8.94, 28.08], [5.31, 5.75, 27.06], [3.83, 7.87, 26.77], [6.78, 7.8, 25.82], [1.5, 0.51, 25.37], [4.44, 6.82, 24.48], [6.75, 5.9, 23.97], [6.01, 8.72, 23.01], [8.4, 7.83, 22.67], [3.74, 7.83, 21.99], [3.88, 5.63, 20.55], [1.87, 0.57, 20.61], [4.74, 0.31, 31.7], [4.57, 2.87, 31.06], [6.86, 1.72, 30.62], [9.88, 7.88, 29.76], [4.58, 0.65, 29.23], [7.59, 0.56, 28.43], [6.12, 2.7, 28.08], [9.13, 8.87, 27.06], [3.83, 1.63, 26.77], [6.81, 1.55, 25.84], [5.34, 3.66, 25.46], [4.43, 0.48, 24.47], [10.6, 8.96, 24.09], [6.02, 2.45, 23.29], [0.76, 1.62, 22.79], [3.78, 1.55, 22.03], [5.86, 0.29, 21.04], [5.44, 3.42, 21.03], [8.56, 3.43, 31.7], [8.38, 5.99, 31.06], [3.04, 4.84, 30.62], [2.25, 1.64, 29.76], [8.4, 3.77, 29.23], [3.77, 3.68, 28.43], [2.3, 5.82, 28.08], [1.49, 2.63, 27.06], [7.64, 4.75, 26.77], [2.99, 4.72, 25.79], [9.09, 6.76, 25.39], [8.27, 3.69, 24.48], [2.95, 2.64, 24.19], [9.8, 5.73, 23.08], [4.48, 4.64, 23.09], [7.56, 4.5, 21.99], [2.2, 3.56, 21.36], [7.63, 6.4, 20.35]], "largest_force_eV_per_A": 0.023}, "notes_on_the_results": {"warnings": ["The joined cell has rearranged, moving an atom of Ge in TiGe₂ by 2.6 Å, and another search could end elsewhere.", "The crystals have begun to react or mix, and the values include that. These atoms have lost at least half of their shortest bonds to their own crystal, and are bonded to the other: 1 Ge of TiGe₂ (from Ti to Al)."]}, "run_times": ["structure search with the learned potential PET-MAD and D3 (118 atoms): 187 s on 16 vCPUs (AMD EPYC).", "r²SCAN+rVV10 relaxation of a slab in our DFT code, 5 runs (54 to 118 atoms): 22 to 279 s each on 16 vCPUs (AMD EPYC, Intel Xeon).", "r²SCAN+rVV10 single point of a slab in our DFT code, 5 runs (54 to 118 atoms): 28 to 432 s each on 16 vCPUs (AMD EPYC, Intel Xeon)."]}